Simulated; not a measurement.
{"formula": "Ti2Cd", "space_group": "I4/mmm", "property": "Bader charges", "method": {"name": "r²SCAN, with Bader's analysis of the density", "program": "our DFT code", "known_error": "In our tests on over 100 crystals, our DFT code's and VASP's mean charges of an element differed by 0.01 e in the median, and by about 0.3 e at most, in perchlorates, where our DFT code's match a calculation with all the electrons."}, "notes": ["A Bader charge is not an oxidation state: in a salt it's usually smaller, and in an alloy it also counts how the atoms share the space.", "Our own script averages the atoms' charges, and gives any maximum of the density on a bond between two like atoms of a non-metal or metalloid to those atoms.", "Electrons between the atoms, as in an electride, count as an atom's unless the density has a maximum there."], "caution": "Some of these results are doubtful; see the notes after them.", "structure": {"cell": {"a": 2.841, "c": 13.507}, "sites": [["Ti", "4e", 0, 0, 0.3228], ["Cd", "2a", 0, 0, 0]], "relaxed_in": "r²SCAN", "starting_structure": "a measured one from the Crystallography Open Database"}, "values": {"mean_charges_e": {"Ti": null, "Cd": -0.73}, "mean_basin_volumes_Å3": {"Ti": 15.0, "Cd": 23.3}, "electrons_outside_the_atoms_per_formula_unit": null}, "ground_state": {"method": "r²SCAN", "program": "our DFT code", "energy_above_hull_meV_per_atom": 0, "magnetic_order": "none"}, "notes_on_the_results": {"notes": ["The density has maxima away from the nuclei, whose 0.26 electrons per formula unit belong to no atom.", "Some are so faint that a small change of the density could remove them. Ti has +0.50 e with them and about +0.37 without, so its charge is not settled.", "The basins leave out 2% of the cell, where the density is under 0.001 electrons per bohr³ or belongs to no atom."]}, "run_times": {"this_property": ["Our DFT code, r²SCAN single point with Bader charges (3 atoms, 3,888 k-points): 17 s on 4 vCPUs (AMD EPYC)."]}}